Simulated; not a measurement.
{"formula": "AgBr", "space_group": "Fm-3m", "property": "an insulator's band gap by Slater's half-occupation idea, a semilocal stand-in for GW", "method": {"name": "the DFT-1/2 method, starting from the crystal as relaxed in r²SCAN", "program": "VASP 6.6.1; Quantum ESPRESSO 7.5 for the free atoms' tabulated potentials", "run_in": "PBEsol-1/2", "in_general": "Ferreira, Marques and Teles's method (2008) adds to PBEsol the change in an atom's potential on losing half an electron, cut off to give the widest gap. It is self-consistent, without spin–orbit coupling. Against Tran and Blaha's measured gaps (2017), ours average 0.3 eV too wide for 32 semiconductors (at worst 1.0), and too narrow for five wide-gap oxides (0.5), seven wide-gap halides (1.0), and copper(I) oxide and halides (0.9). Quantum ESPRESSO's atomic code gives that change in the potential, and VASP the levels. Our own scripts trim the change, add it to the PAW data, choose the shells and radii, and find the band edges.", "caveats": ["Its base functional and its rule for d shells were kept here partly because the alternatives overshot measured gaps further, and this crystal may have been among those compared."]}, "notes": ["In plain PBEsol, the valence top's projection on the atoms' orbitals is 52% Ag d and 48% Br p. Half an electron was taken from each of Ag 4d and Br 4p."], "values": {"band_gap_in_PBEsol-1/2_in_eV": 2.66, "excess_of_the_least_direct_gap_over_the_band_gap_in_PBEsol-1/2_in_eV": 1.67}, "structure": {"cell": {"a": 5.785}, "sites": [["Ag", "4a", 0, 0, 0], ["Br", "4b", 0.5, 0.5, 0.5]], "relaxed_in": "r²SCAN", "starting_structure": "a measured one from the Crystallography Open Database"}, "notes_on_the_results": {"notes": ["Band gap in PBEsol-1/2, by VASP, on the structure that r²SCAN gave: 2.66 eV, indirect, from L to Γ. The least direct gap is 4.33 eV, at a point near k = (0.08, 0.08, 0). Here k is in the reciprocal axes of the conventional cell.", "The radii were scanned on a coarser k-mesh, where plain PBEsol gives a gap of 0.49 eV. With Ag 4d's potential cut off at 1.00, 1.17 and 1.37 Å, the gap is 2.53, 2.66 and 2.52 eV, against 1.43 without it, so 1.16 Å was taken, at the peak of a curve through those. With Br 4p's potential cut off at 1.56, 1.82 and 2.13 Å, the gap is 2.47, 2.66 and 2.46 eV, against 1.28 without it, so 1.82 Å was taken.", "With the correction, the projection is 52% Ag d and 48% Br p at the valence top, and 54% Ag s and 46% Br s at the conduction bottom. Only 33% of the bottom projects on the atoms' orbitals, so much of it lies outside their spheres, which those shares don't show.", "Band gap in r²SCAN itself, by our DFT code in the ground state: 1.29 eV, indirect, from L to Γ."]}, "run_times": {"this_calculation": ["VASP, PBEsol-1/2 ground state and band-edge search, with the coarser runs that choose the correction (2 atoms, 6×6×6 k-mesh): 68 s on 16 vCPUs (AMD EPYC)."]}}